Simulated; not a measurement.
{"formula": "Sr2HoMoO6", "space_group": "P2_1/c", "property": "electronic permittivity and Born charges", "method": {"name": "HSE06 perturbation theory, with the ions held, on the structure from r²SCAN+U (U = 2.7 eV on Mo), in its magnetic order", "program": "our DFT code", "known_error": "In our tests of HSE06 on 15 magnetic insulators, beside four in which it gave no value or didn't finish, the electronic permittivity was typically 6% from the measured one, and no crystal's mean error was much over 10%, except in two compounds of Eu, whose values were 20 and 51% too high, but no tested crystal had 4f in the core or had a moment on a 4d or 5d metal."}, "notes": ["The indices and the reflectance, at normal incidence, hold well below the gap and above the vibrations, and the polarisability is by Clausius and Mossotti's relation. A single permittivity is a mean over directions, and the single index and the reflectance follow from the mean electronic permittivity. The principal indices are listed lowest first, and the birefringence is their spread.", "Tensors have x along a and y in the plane of a and b, and a Born tensor is that of the atom at its site's listed position, with a row for each direction of the field. An element's sites are numbered in the structure's order.", "The structure's stability wasn't tested in HSE06.", "The remaining notes are on the crystal's structure and ground state.", "Ho is calculated as trivalent, with its 4f electrons held in the core, so their moment and levels are left out. Its PAW file is pslibrary's, regenerated with an added f projector that was set by agreement with VASP.", "The gap in r²SCAN+U may be too narrow, but a U on Mo or W can also open a gap in a crystal that is really a metal.", "r²SCAN+U can choose the wrong magnetic order, or give one to a crystal that really has none.", "A U can give moments to a compound with one d electron that really has none, as it does the metal SrVO₃, and VO₂, whose ions really pair."], "caution": "Some of these results are doubtful; see the notes after them.", "values": {"electronic_permittivity": 4.51, "refractive_index": 2.12, "principal_refractive_indices": [2.103, 2.121, 2.147], "birefringence": 0.044, "reflectance_below_the_gap": 0.129, "electronic_polarisability_Å3_per_formula_unit": 17.8, "electronic_permittivity_tensor": [[4.44, 0, -0.06], [0, 4.5, 0], [-0.06, 0, 4.59]], "born_charges_e": [{"site": "Sr", "mean": 2.51, "tensor": [[2.54, -0.07, -0.08], [-0.24, 2.52, 0.09], [0.03, 0.11, 2.46]]}, {"site": "Ho", "mean": 4.77, "tensor": [[4.64, -0.49, 0.45], [0.24, 4.86, -0.01], [-0.49, 0.07, 4.81]]}, {"site": "Mo", "mean": 6.51, "tensor": [[6.5, -0.82, -0.4], [-0.48, 6.88, 0.12], [-0.04, 0.06, 6.15]]}, {"site": "O1", "mean": -2.67, "tensor": [[-1.84, 0.05, -0.3], [-0.02, -1.72, 0.06], [-0.19, 0.1, -4.44]]}, {"site": "O2", "mean": -2.68, "tensor": [[-3.35, 1.33, 0.16], [1.26, -3.0, -0.02], [0.24, -0.03, -1.7]]}, {"site": "O3", "mean": -2.8, "tensor": [[-2.92, -1.48, 0.2], [-1.49, -3.67, 0.3], [0.19, 0.3, -1.81]]}]}, "structure": {"cell": {"a": 5.764, "b": 5.803, "c": 10.098, "beta": 125.07}, "sites": [["Sr", "4e", 0.2524, 0.0351, 0.7476], ["Ho", "2a", 0, 0, 0], ["Mo", "2d", 0.5, 0, 0.5], ["O", "4e", 0.1906, 0.0194, 0.262], ["O", "4e", 0.2578, 0.6962, 0.0379], ["O", "4e", 0.3502, 0.2297, 0.0373]], "relaxed_in": "r²SCAN+U (U = 2.7 eV on Mo)", "starting_structure": "a calculated one from the Open Quantum Materials Database"}, "ground_state": {"method": "r²SCAN+U", "program": "our DFT code", "energy_above_hull_meV_per_atom": 0, "magnetic_order_without_4f_moments": "ferromagnetic"}, "notes_on_the_results": {"notes": ["Where the gap without exact exchange is narrow or closed, as it is here, HSE06's electronic permittivity can be far off."]}, "run_times": {"this_property": ["Our DFT code, HSE06 single point (20 atoms, 36 k-points, spin-polarised): 4.4 min on 16 vCPUs (AMD EPYC).", "Our DFT code, HSE06 DFPT permittivity and Born charges with their ground state (20 atoms, 36 k-points, 144-point k-mesh for the field's response in a reduced basis, 2×2×2 k-mesh for the exact exchange in that response, spin-polarised): 2.6 h on 32 vCPUs (Intel Xeon).", "Together these used 84 vCPU-hours."]}}